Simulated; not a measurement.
{"formula": "BiAsN", "space_group": "Cm", "property": "Raman spectrum", "method": {"name": "harmonic modes at Γ, from force constants by displacements in r²SCAN+rVV10, and Born charges and Raman tensors by perturbation theory in r²SCAN, with Placzek's formula for a powder's areas at 532 nm and 300 K, off resonance", "program": "The DFT code, with our own scripts for the modes, their symmetries and their areas", "known_error": "In our tests on 40 insulators, half of 110 measured Raman lines were met within 1.4%, and nine in ten within 7%; the line of largest area was the one that is measured strongest in 8 of 10 crystals (whose spectra we took from memory), and no efficiency was set against a measured one."}, "notes": ["Strongest means of largest area. Widths aren't calculated, and a narrow line may stand taller.", "Only a few kinds of bond are examined in naming a mode's motion, so it may also stretch others.", "Polar modes are given at their transverse frequencies, with only the Raman area that is scattered within about 15 cm⁻¹ of those. Their longitudinal and oblique waves scatter at other frequencies, and are left out of the lines, the total and the shares.", "The vibrations are calculated without spin–orbit coupling, which can shift them with such heavy atoms.", "Stability away from Γ wasn't calculated.", "The remaining notes are on the crystal's structure and ground state.", "The ground state's two gaps alone don't show whether spin–orbit coupling has inverted the bands.", "Without spin–orbit coupling, the gap in r²SCAN+rVV10 of a compound of Pb, Bi or Po can be far wider than the real one, as it is in PbTe and Bi₂Te₃."], "caution": "Some of these results are doubtful; see the notes after them.", "structure": {"cell": {"a": 6.876, "b": 3.976, "c": 13.144, "beta": 103.86}, "sites": [["Bi", "2a", 0, 0, 0], ["Bi", "2a", 0.1296, 0, 0.5558], ["As", "2a", 0.2786, 0, 0.8801], ["As", "2a", 0.5181, 0, 0.676], ["N", "2a", 0.4049, 0, 0.3014], ["N", "2a", 0.5116, 0, 0.2515]], "relaxed_in": "r²SCAN+rVV10", "starting_structure": "a calculated one from the Alexandria database"}, "values": {"lines_allowed_by_symmetry": 15, "strongest_line_cm-1": 214, "strongest_line_percent_of_area": 35, "strongest_line_efficiency_1e-9_per_cm_per_sr": 14000, "total_efficiency_1e-9_per_cm_per_sr": 40000, "lines": [{"frequency_cm-1": 20, "symmetry": "A′", "area_percent_of_strongest": null, "kinetic_energy_and_motion": "N 95%; shifts N₂ groups"}, {"frequency_cm-1": 22, "symmetry": "A′", "area_percent_of_strongest": null, "kinetic_energy_and_motion": "Bi 74%, As 25%"}, {"frequency_cm-1": 22, "symmetry": "A″", "area_percent_of_strongest": null, "kinetic_energy_and_motion": "Bi 74%, As 25%"}, {"frequency_cm-1": 33, "symmetry": "A′", "area_percent_of_strongest": null, "kinetic_energy_and_motion": "Bi 74%, As 25%"}, {"frequency_cm-1": 39, "symmetry": "A″", "area_percent_of_strongest": null, "kinetic_energy_and_motion": "N 95%; shifts N₂ groups"}, {"frequency_cm-1": 62, "symmetry": "A′", "area_percent_of_strongest": 2, "kinetic_energy_and_motion": "N 95%; shifts N₂ groups"}, {"frequency_cm-1": 98, "symmetry": "A″", "area_percent_of_strongest": 3, "kinetic_energy_and_motion": "N 100%; turns N₂ groups"}, {"frequency_cm-1": 102, "symmetry": "A′", "area_percent_of_strongest": 23, "kinetic_energy_and_motion": "N 100%; turns N₂ groups"}, {"frequency_cm-1": 175, "symmetry": "A″", "area_percent_of_strongest": 28, "kinetic_energy_and_motion": "As 74%, Bi 26%; stretches Bi–As"}, {"frequency_cm-1": 175, "symmetry": "A′", "area_percent_of_strongest": 28, "kinetic_energy_and_motion": "As 74%, Bi 26%; stretches Bi–As"}, {"frequency_cm-1": 176, "symmetry": "A″", "area_percent_of_strongest": 35, "kinetic_energy_and_motion": "As 74%, Bi 26%; stretches Bi–As"}, {"frequency_cm-1": 176, "symmetry": "A′", "area_percent_of_strongest": 45, "kinetic_energy_and_motion": "As 74%, Bi 26%; stretches Bi–As"}, {"frequency_cm-1": 214, "symmetry": "A′", "area_percent_of_strongest": 100, "kinetic_energy_and_motion": "As 74%, Bi 26%; stretches Bi–As"}, {"frequency_cm-1": 220, "symmetry": "A′", "area_percent_of_strongest": 8, "kinetic_energy_and_motion": "As 74%, Bi 26%; stretches Bi–As"}, {"frequency_cm-1": 2385, "symmetry": "A′", "area_percent_of_strongest": 17, "kinetic_energy_and_motion": "N 100%; stretches N–N"}], "optical_modes_by_where_symmetry_allows_them": {"Raman and infrared": "10A′ + 5A″"}, "mean_electronic_permittivity": 10.05}, "ground_state": {"method": "r²SCAN+rVV10", "program": "dft", "energy_above_hull_meV_per_atom": 101, "magnetic_order": "none"}, "notes_on_the_results": {"notes": ["Its lines under 50 cm⁻¹ aren't counted among the strongest, in the shares or in the efficiencies. They lie close to the laser's own line, and their areas go nearly as the inverse square of an unsure frequency. As calculated, and in percent of the strongest line above 50 cm⁻¹, those areas are 8 at 20, 218 at 22, 186 at 22, 463 at 33 and under 1 at 39 cm⁻¹.", "In the vibration at 214 cm⁻¹, with the largest move of an atom taken as 0.1 Å, the first-order changes of length include +0.04 to +0.08 Å for Bi–As (2.76 Å long).", "For the three strongest lines above 50 cm⁻¹, the sites with at least 15% of the kinetic energy are: As2 (57%), Bi2 (20%) and As1 (17%) in the A′ line at 214 cm⁻¹; As1 (62%) and Bi1 (22%) in the A′ line at 176 cm⁻¹; As1 (63%) and Bi1 (22%) in the A″ line at 176 cm⁻¹. An element's sites are numbered in the structure's order.", "With a least direct gap of only 0.87 eV in r²SCAN+rVV10, the Raman strengths are rough, and in our test a gap of 1.2 eV gave ZnO the wrong strongest line. They grow fast as a gap narrows, so any error in the gap shows in them, and a laser of 2.33 eV that is near the real gap, or above it, gives other strengths, by resonance.", "The remaining notes are on the crystal's structure and ground state.", "The crystal's relaxation moved far from the starting structure."]}, "run_times": {"this_property": ["r²SCAN+rVV10 finite-difference Γ-point phonons with their ground state (6 atoms, 128 k-points): 95 s on 16 vCPUs (Intel Xeon).", "r²SCAN DFPT permittivity and Born charges with their ground state (6 atoms, 128 k-points, 1,024-point k-mesh for the density and further k-points of its own for the field's response): 4.7 min on 16 vCPUs (Intel Xeon).", "r²SCAN DFPT Raman tensors and χ⁽²⁾ with their ground state (6 atoms, 72 k-points, 3,087-point k-mesh for the density and further k-points of its own for the field's response): 61 min on 16 vCPUs (Intel Xeon).", "Together these used 18 vCPU-hours."]}}